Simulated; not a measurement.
{"formula": "CaCoPdSi2", "space_group": "I-4m2", "property": "magnetic moments under pressure", "method": {"name": "r²SCAN, from cells of slightly less and more volume with the shape and atoms relaxed, at 0 K", "program": "dft", "known_error": "In our tests of r²SCAN on three strongly magnetic metals, the net moment's fall with pressure was within 12% of the measured one in two of them, but three times too small in YFe₂, and in 29 crystals whose d ln m/d ln V was 1 or more, another meta-GGA found no magnetic order in half, and typically differed by a factor of two in the rest."}, "notes": ["The remaining notes are on the crystal's structure and ground state.", "r²SCAN puts the magnetic metals Cr, Fe and Co too low in energy beside many of their compounds, so one that has been made can seem unstable, most of all where that element is among its competing phases.", "r²SCAN can give a metal moments that are too large, or that the real one lacks, and can choose the wrong order."], "values": {"log_moment_slope_with_log_volume": 1.88, "hydrostatic_bulk_modulus_GPa": 109}, "structure": {"cell": {"a": 4.059, "c": 9.884}, "sites": [["Ca", "2a", 0, 0, 0], ["Co", "2c", 0, 0.5, 0.25], ["Pd", "2d", 0, 0.5, 0.75], ["Si", "4e", 0, 0, 0.3746]], "relaxed_in": "r²SCAN", "starting_structure": "a calculated one from the Open Quantum Materials Database"}, "ground_state": {"method": "r²SCAN", "program": "dft", "energy_above_hull_meV_per_atom": 46, "magnetic_order": "antiferromagnetic"}, "notes_on_the_results": {"notes": ["With 2% less and more volume (steps of 0.02 in ln V), and the shape and atoms relaxed, in the same magnetic order, the pressure changes by +2.29 and −2.08 GPa, which is a bulk modulus of 109 GPa. Each 1% of volume changes a by 0.36% and c by 0.29%.", "The integral of the spin density's size, which is 0.32 μB per atom, changes by −3.85% when squeezed and by +3.67% when stretched, so d ln m/d ln V is 1.88."]}, "run_times": {"this_property": ["r²SCAN relaxation in a fixed cell, 6 runs (10 atoms, 576 k-points, spin-polarised): from 22 s (2 steps) to 57 s (1 step) on 16 vCPUs, summing to 4.2 min."]}}